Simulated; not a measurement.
{"guest": "Cl", "face": "Ru(0001)", "about": "Cl on the face and between the atoms under it. That bears on whether it gathers at the face of a growing film of Ru, or is buried in it. The face was cut from the crystal with a = 2.71, c = 4.28 Å.", "coverage": "1 Cl atom in the cell, or 1.7 on each nm²", "method": "Plane-wave PAW DFT in VASP 6.6.1, with its usual datasets at 450 eV. rev-vdW-DF2 made the structures, from the proposals of the learned potential PET-MAD. RPBE, BEEF-vdW and r²SCAN+rVV10 are single points on those, with all lengths scaled to each one's own lattice. The face is an ideal one, in a small cell with no other defect, and energies are electronic unless they say otherwise. The slab is Ru54, 10.6 Å thick with its lowest 18 atoms held, in a cell of 0.57 nm² by 24.2 Å. Its k-mesh is 3×3 for structures and 4×4 shifted for energies, which are extrapolated from a Gaussian smearing of 0.2 eV, and have a dipole correction. The slab's runs have no spin, and each state was tested for a magnet from one start in rev-vdW-DF2. Against rev-vdW-DF2's, lengths are +0.9% in RPBE, +0.8% in BEEF-vdW, -0.3% in r²SCAN+rVV10. A depth is measured from the surface that a ball of radius 4 Å traces as it rolls over the film's nuclei. An atom is on the face where that is negative, shallow down to 2.15 Å, and deep from there to 4.3 Å.", "search": "PET-MAD relaxed 46 starts of the atom, on the face and under it, and found 7 minima that leave the other atoms on their sites. DFT relaxed the lowest few of each zone, and also started in up to three shallow holes where PET-MAD has no minimum. A zone's state is the lowest that ended there. Any structure in which whole planes of the film had slid was set aside, even if lower, since these values are for the unfaulted film. PET-MAD then tried 31 bands between near minima, and 48 pushes of the atom. A top is the highest saddle that DFT converged on the lowest route that was found between two states, and was followed down on both sides. A route may begin at any site on the face whose depth is less than −0.8 Å, since moves along the face are taken to be easier. A lower state or route may exist, and a hop this near the face needn't have the bulk's barrier. Last, as a test, each buried state with a film atom over 0.6 Å off its clean site was shaken at random, by about 0.08 Å an atom, and relaxed again. One such shake can miss an unstable state.", "known_errors": ["Our check against measurements, mostly quoted ones, had only lone atoms in pure metals, with no halogen and only two on a lattice site. It added the interstitials' zero-point energies. For the deepest H's energy against the enthalpy of solution in the bulk, in 14 cases (H), rev-vdW-DF2 was off by a mean 0.11 eV (24% of their mean size), and by 21% in the changes between them, which met our mark. The first figure is 42% in RPBE, 52% in BEEF-vdW and 23% in r²SCAN+rVV10. For the face's state against the deepest, beside the enthalpy of segregation, in 15 cases (C, S, Si and H), rev-vdW-DF2 was off by a mean 0.29 eV (23% of their mean size), and by 56% in the changes between them, which missed our mark. The first figure is 25% in RPBE, 25% in BEEF-vdW and 30% in r²SCAN+rVV10. Those on a lattice site were off by 0.70 eV (50%) and 0.75 eV (79%), against measurements that we had marked beforehand as weak.", "For the barriers against measured ones, most of which are of diffusion in the bulk and were set beside the inner hop's, in 15 cases (C, H, N and O), rev-vdW-DF2 was off by a mean 0.24 eV (18% of their mean size), and by 34% in the changes between them, which missed our mark. The first figure is 17% in RPBE, 19% in BEEF-vdW and 19% in r²SCAN+rVV10.", "In random samples, the differences between a case's states and tops moved by a mean 0.01 eV (1% of their mean size) and at most 0.10 eV, in 174 cases, with two more k-points each way in rev-vdW-DF2. Lone atoms' formation energies then moved by a mean 0.01 eV (1% of their mean size) and at most 0.14 eV, in 171 cases. The Bader charges' grid wasn't tested.", "Our DFT code, a second code with its own datasets, differed on the energies between states and tops by a mean 0.02 eV (1% of their mean size) and at most 0.14 eV, in 122 cases, and in r²SCAN+rVV10 by a mean 0.02 eV (1% of their mean size) and at most 0.15 eV, in 122 cases. It didn't repeat the formation energies.", "On lattice sites, a larger slab moved those differences in rev-vdW-DF2 by a mean 0.11 eV (13% of their mean size) and at most 0.53 eV, in 18 cases, and the formation energies by a mean 0.09 eV (5% of their mean size) and at most 0.59 eV, in 20 cases.", "Between the atoms, a larger slab moved those differences in rev-vdW-DF2 by a mean 0.08 eV (4% of their mean size) and at most 0.37 eV, in 9 cases, and the formation energies by a mean 0.05 eV (4% of their mean size) and at most 0.20 eV, in 9 cases.", "With three times the starts, on the same potential, 1 of 119 states and 1 of 15 tops were new or over 0.05 eV lower."], "states": {"on the face": {"formation_energy_eV": {"from": "HCl less ½ H2, in the gas", "rev-vdW-DF2": -1.69, "RPBE": -1.15, "BEEF-vdW": -1.45, "r²SCAN+rVV10": -1.79, "range": "0.64 eV, 42% of their mean size", "signs": "agree"}, "in_rev-vdW-DF2": {"depth_Å": -2.25, "height_over_the_clean_face's_outermost_atoms_Å": 1.94, "nearest_neighbours_Å": {"Ru": [2.49, 2.49, 2.49]}, "bader_charge_e": -0.44, "largest_move_of_a_film_atom_Å": 0.03, "strain_energy_of_the_film_without_its_guests_on_the_structures_mesh_eV": 0.03, "wavenumbers_cm-1": "121 129 247", "it_and_its_neighbours_Å": "Cl 0.00 0.00 1.94; Ru 0.00 -1.57 0.01; Ru 1.36 0.79 0.01; Ru -1.36 0.79 0.01"}}, "shallow": "No minimum was found that leaves the other atoms on their sites. DFT's starts there ended 3 on the face.", "deep": {"formation_energy_eV": {"from": "HCl less ½ H2, in the gas", "rev-vdW-DF2": 7.32, "RPBE": 7.69, "BEEF-vdW": 7.37, "r²SCAN+rVV10": 7.58, "range": "0.37 eV, 5% of their mean size", "signs": "agree"}, "energy_over_that_on_the_face_eV": {"rev-vdW-DF2": 9.01, "RPBE": 8.84, "BEEF-vdW": 8.82, "r²SCAN+rVV10": 9.37, "range": "0.55 eV, 6% of their mean size", "signs": "agree"}, "in_rev-vdW-DF2": {"depth_Å": 3.25, "height_over_the_clean_face's_outermost_atoms_Å": -3.24, "nearest_neighbours_Å": {"Ru": [2.07, 2.1, 2.1, 2.1]}, "bader_charge_e": -0.44, "largest_move_of_a_film_atom_Å": 0.89, "strain_energy_of_the_film_without_its_guests_on_the_structures_mesh_eV": 4.9, "wavenumbers_cm-1": "413 415 533", "it_and_its_neighbours_Å": "Cl 0.00 0.00 -3.24; Ru 0.00 0.00 -1.17; Ru 1.57 -0.91 -4.30; Ru -1.57 -0.91 -4.30; Ru 0.00 1.81 -4.30"}}}, "barriers": {"rates": "By transition-state theory for one atom, at kT/h over the highest in free energy of the top and the two states, with no tunnelling or count of equivalent paths. Only that atom vibrates, harmonically and as in rev-vdW-DF2, with modes under 50 cm⁻¹ raised to that. At a top it has the two modes across its own motion.", "°C": [200, 300, 400], "from the face to the deep state": {"route": "PET-MAD's route has 5 saddles, of which DFT tried the highest 2.", "inward": {"barrier_eV": {"rev-vdW-DF2": 9.11, "RPBE": 8.95, "BEEF-vdW": 8.9, "r²SCAN+rVV10": 9.5, "range": "0.60 eV, 7% of their mean size"}, "rev-vdW-DF2_zero_point_change_to_the_top_eV": 0.02, "rev-vdW-DF2_prefactor_at_300_°C_per_s": "1.1e+12", "log10_rate_constant_per_s": {"rev-vdW-DF2": [-85.2, -68.2, -56.3], "RPBE": [-83.4, -66.8, -55.1], "BEEF-vdW": [-82.9, -66.4, -54.7], "r²SCAN+rVV10": [-89.3, -71.6, -59.2], "range": [6.4, 5.2, 4.5]}}, "outward": {"no_single_barrier_or_rate": "In rev-vdW-DF2 on the structures' mesh, the route passes a minimum 1.27 eV under this state, at a depth of 2.5 Å, from which it has to climb 0.67 eV. That minimum would hold the atom, and the top's height wouldn't give the time that this way takes.", "top_over_this_state_eV": {"rev-vdW-DF2": 0.1, "RPBE": 0.1, "BEEF-vdW": 0.08, "r²SCAN+rVV10": 0.13, "range": "0.05 eV, 49% of their mean size"}}, "top_in_rev-vdW-DF2": {"depth_Å": 3.18, "height_over_the_clean_face's_outermost_atoms_Å": -3.08, "nearest_neighbours_Å": {"Ru": [2.1, 2.12, 2.12, 2.14]}, "bader_charge_e": -0.46, "largest_move_of_a_film_atom_Å": 1.08, "strain_energy_of_the_film_without_its_guests_on_the_structures_mesh_eV": 5.28, "wavenumbers_cm-1": "377 382", "it_and_its_neighbours_Å": "Cl 0.00 0.00 -3.08; Ru 0.19 -0.10 -1.00; Ru -1.51 -0.90 -4.28; Ru 0.03 1.76 -4.28; Ru 1.54 -0.89 -4.27"}, "minima_on_its_two_sides_in_rev-vdW-DF2": {"outer": {"is": "with one of the film's atoms moved by over 1.5 Å", "depth_Å": 2.47, "eV_against_the_top_on_the_structures_mesh": -1.38}, "inner": {"is": "deep", "depth_Å": 3.25, "eV_against_the_top_on_the_structures_mesh": -0.11}}}}, "doubts": ["Some of these results are doubtful; see the notes after them."], "notes_on_the_results": {"doubts": ["The deep state isn't the lowest that was found. A structure with one of the film's atoms moved by over 1.5 Å lies 1.27 eV lower, in rev-vdW-DF2 on the structures' mesh, and such structures weren't sought for themselves.", "The top before the deep state is mainly a motion of other atoms than the one that goes in, so its prefactors are rough."]}, "run_times": ["rev-vdW-DF2 single points on a crystal at several volumes in VASP (2 atoms): 370 s on 16 vCPUs (AMD EPYC).", "RPBE single points on a crystal at several volumes in VASP (2 atoms): 45 s on 16 vCPUs (AMD EPYC).", "BEEF-vdW single points on a crystal at several volumes in VASP (2 atoms): 384 s on 16 vCPUs (AMD EPYC).", "r²SCAN+rVV10 single points on a crystal at several volumes in VASP (2 atoms): 132 s on 16 vCPUs (AMD EPYC).", "a search with the learned potential PET-MAD, 5 runs (54 to 55 atoms): 19 to 1,735 s each on 16 vCPUs (AMD EPYC, Intel Xeon).", "rev-vdW-DF2 relaxation of a slab in VASP, with the learned potential PET-MAD choosing the steps, 11 runs (54 to 55 atoms): 514 to 6,510 s each on 16 vCPUs (AMD EPYC, Intel Xeon).", "rev-vdW-DF2 single point on a slab in VASP, with Bader's charges by critic2, 5 runs (54 to 55 atoms): 633 to 1,125 s each on 16 vCPUs (AMD EPYC, Intel Xeon).", "RPBE, BEEF-vdW and r²SCAN+rVV10 single points on a slab in VASP, 4 runs (54 to 55 atoms): 3,503 to 5,122 s each on 16 vCPUs (AMD EPYC, Intel Xeon).", "rev-vdW-DF2 test for spin in VASP (54 atoms): 2,623 s on 16 vCPUs (AMD EPYC).", "rev-vdW-DF2 test for spin, force constants of a guest, and single point without it in VASP, 3 runs (55 atoms): 2,064 to 3,970 s each on 16 vCPUs (AMD EPYC, Intel Xeon).", "rev-vdW-DF2 search for a saddle in VASP, with the learned potential PET-MAD choosing the steps, 2 runs (55 atoms): 2,044 to 2,490 s each on 16 vCPUs (AMD EPYC, Intel Xeon).", "rev-vdW-DF2 relaxations from a saddle's two sides in VASP, with the learned potential PET-MAD choosing the steps (55 atoms): 2,564 s on 16 vCPUs (Intel Xeon).", "rev-vdW-DF2 relaxation of a molecule, and its single points in four functionals, in VASP, 2 runs (2 atoms): 132 to 182 s each on 16 vCPUs (AMD EPYC)."]}